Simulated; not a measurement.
{"formula": "Fe2Pt", "space_group": "C2/m", "property": "electric field gradients and quadrupole couplings", "method": {"name": "r²SCAN", "program": "dft", "known_error": "These runs use the DFT code's usual PAW data, as the ground state did."}, "notes": ["The gradients are for atoms at rest. Vzz is the tensor's principal value of largest size. A site's number counts its element's sites in the structure's order.", "Spin–orbit coupling is left out, which can move the gradients at and beside Pt. In our tests it moved some heavy elements' by next to nothing, and Bi's in Bi₂Se₃ by over half.", "We haven't compared a gradient at Pt with measurement, so the known error doesn't cover it.", "The gradients are those of the magnetic state, whose order, uneven filling of the orbitals or slight distortion can give a site a gradient or an asymmetry that the structure's symmetry forbids. Where it makes a site's atoms differ, the largest is given.", "The remaining notes are on the crystal's structure and ground state.", "r²SCAN puts the magnetic metals Cr, Fe and Co too low in energy beside many of their compounds, so one that has been made can seem unstable, most of all where that element is among its competing phases.", "r²SCAN can give a metal moments that are too large, or that the real one lacks, and can choose the wrong order."], "caution": "Some of these results are doubtful; see the notes after them.", "structure": {"cell": {"a": 9.315, "b": 2.838, "c": 6.396, "beta": 110.18}, "sites": [["Fe", "4i", -0.0161, 0, 0.2578], ["Fe", "4i", 0.3377, 0, 0.4362], ["Pt", "4i", 0.3378, 0, 0.8902]], "relaxed_in": "r²SCAN", "starting_structure": "a calculated one from the Alexandria database"}, "values": {"sites": {"Fe1": {"Vzz_1e21_V_per_m2": -1.49, "asymmetry": 0.22}, "Fe2": {"Vzz_1e21_V_per_m2": 2.78, "asymmetry": 0.21}, "Pt": {"Vzz_1e21_V_per_m2": -4.06, "asymmetry": 0.02, "Vzz_axis": "towards a neighbouring Pt"}}}, "ground_state": {"method": "r²SCAN", "program": "dft", "energy_above_hull_meV_per_atom": 53, "magnetic_order": "ferromagnetic"}, "notes_on_the_results": {"notes": ["By Löwdin's projections in the DFT code, Pt's d orbitals hold 9.05 electrons, and dxy + dx²−y² − (dxz + dyz)/2 − dz² is −0.02, with z along the axis of Vzz. These counts move charge from anions to cations, so they compare only between sites with like neighbours, and to about 0.03 electron. A positive imbalance makes Vzz more positive, but uneven p orbitals, which aren't counted, often outweigh it.", "The gradient at Pt is what is left of large parts that cancel.", "At Fe1 and Fe2, a coarser mesh of k-points may change the gradient by up to a quarter, or by 0.04 × 10²¹ V/m² where it is small.", "The remaining notes are on the crystal's structure and ground state.", "The crystal's relaxation moved far from the starting structure.", "Another structure of this formula, one from Alexandria in space group I4_1/amd, lies 19 meV per atom below the crystal."]}, "run_times": {"this_property": ["r²SCAN single point with electric field gradients (6 atoms, 5,670 k-points, spin-polarised): 3.0 min on 16 vCPUs (Intel Xeon).", "r²SCAN single point with electric field gradients on a coarser k-mesh as a check (6 atoms, 2,304 k-points, spin-polarised): 48 s on 16 vCPUs (Intel Xeon).", "r²SCAN single point (6 atoms, 1,152 k-points, spin-polarised): 1.7 min on 16 vCPUs (Intel Xeon).", "Together these used 89 vCPU-minutes."]}}